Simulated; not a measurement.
{"formula": "BaAg2SnSeS3", "space_group": "P1", "property": "Seebeck coefficient against doping and temperature", "of": {"carriers": "electrons"}, "method": {"name": "Boltzmann equation at a constant relaxation time, on HSE06's bands with spin–orbit coupling, as our own script fitted them to its levels and r²SCAN's", "program": "The DFT code and BoltzTraP2 26.3.1", "known_error": "In our tests on 16 doped crystals with gaps under 1 eV in r²SCAN, it missed 66 measured coefficients by 20 μV/K in the median, and nine in ten by under 70."}, "notes": ["BoltzTraP2 interpolated the bands from 366 k-points that symmetry leaves distinct, and misses further points near the edges by about 1 meV.", "Each mass is that of one parabolic band with as many electrons and the same conductivity or Seebeck coefficient.", "The values without an axis are for grains of all orientations side by side. In so low a symmetry the axes are the conductivity's principal ones, which are found anew at each doping and temperature.", "While one sign of carrier conducts, the coefficient depends on how the relaxation time changes with energy, and not on its length. The second set of values has scattering in proportion to the density of states, which in doped crystals missed measurements by more, nearly always falling short, and sometimes had the wrong sign.", "The highest power factor is sought among the dopings of 10¹⁷ to 10²¹ per cm³ that give the coefficient the carriers' own sign, and leave the Fermi level within 0.5 eV of the gap.", "Doping only moves the Fermi level in the static crystal's bands, which is crude at 10²¹ per cm³. Phonon drag and polarons are left out, and whether the crystal can be so doped or so heated isn't calculated.", "The remaining notes are on the crystal's structure and ground state.", "r²SCAN+rVV10 puts Cu's and Ag's filled d levels too high, so such a compound's gap is typically 0.6 to 1.1 eV too narrow, and can close."], "caution": "Some of these results are doubtful; see the notes after them.", "values": {"net_doping_per_cm3": [1e+18, 1e+19, 1e+20, 1e+21], "seebeck_coefficient_microvolt_per_K": {"300 K": [-340, -158, -44, null], "600 K": [-431, -239, -86, null], "900 K": [-489, -295, -128, null]}, "seebeck_coefficient_with_scattering_by_density_of_states_microvolt_per_K": {"300 K": [-289, -116, -18, null], "600 K": [-376, -186, -39, null], "900 K": [-427, -233, -64, null]}, "seebeck_coefficient_by_axis_microvolt_per_K": {"best conducting": {"300 K": [-342, -159, -46, null], "600 K": [-434, -241, -88, null], "900 K": [-491, -297, -128, null]}, "second": {"300 K": [-338, -156, -40, null], "600 K": [-427, -234, -78, null], "900 K": [-481, -286, -118, null]}, "third": {"300 K": [-340, -157, -46, null], "600 K": [-433, -241, -91, null], "900 K": [-495, -301, -138, null]}}, "conductivity_over_relaxation_time_1e18_per_ohm_m_s": {"300 K": [0.093, 0.91, 7.7, null], "600 K": [0.087, 0.86, 7.3, null], "900 K": [0.078, 0.77, 6.5, null]}, "conductivity_over_relaxation_time_by_axis_1e18_per_ohm_m_s": {"best conducting": {"300 K": [0.13, 1.3, 11, null], "600 K": [0.12, 1.2, 11, null], "900 K": [0.11, 1.1, 9.5, null]}, "second": {"300 K": [0.087, 0.84, 6.6, null], "600 K": [0.079, 0.77, 6.2, null], "900 K": [0.069, 0.67, 5.4, null]}, "third": {"300 K": [0.062, 0.61, 5.2, null], "600 K": [0.058, 0.57, 5.0, null], "900 K": [0.053, 0.52, 4.5, null]}}, "undoped_seebeck_coefficient_microvolt_per_K": {"600 K": -183, "900 K": -100}, "undoped_seebeck_coefficient_with_scattering_by_density_of_states_microvolt_per_K": {"600 K": -463, "900 K": -294}, "undoped_seebeck_coefficient_by_axis_microvolt_per_K": {"best conducting": {"600 K": -289, "900 K": -184}, "second": {"600 K": 10, "900 K": 56}, "third": {"600 K": -287, "900 K": -187}}, "undoped_conductivity_over_relaxation_time_1e18_per_ohm_m_s": {"600 K": 2.1e-05, "900 K": 0.0019}, "undoped_conductivity_over_relaxation_time_by_axis_1e18_per_ohm_m_s": {"best conducting": {"600 K": 2.8e-05, "900 K": 0.0025}, "second": {"600 K": 2.2e-05, "900 K": 0.002}, "third": {"600 K": 1.3e-05, "900 K": 0.0012}}, "undoped_carriers_of_each_sign_per_cm3": {"600 K": 140000000000000.0, "900 K": 1.4e+16}, "fermi_level_above_the_conduction_band_bottom_eV": {"300 K": [-0.04, 0.04, 0.23, null], "600 K": [-0.13, 0.0, 0.22, null], "900 K": [-0.25, -0.06, 0.18, null]}, "conductivity_mass_in_electron_masses": {"300 K": [0.3, 0.31, 0.37, null], "600 K": [0.32, 0.33, 0.39, null], "900 K": [0.36, 0.37, 0.43, null]}, "seebeck_mass_in_electron_masses": {"300 K": [0.3, 0.3, 0.32, null], "600 K": [0.31, 0.31, 0.32, null], "900 K": [0.32, 0.33, 0.35, null]}, "highest_power_factor_over_relaxation_time_1e10_W_per_m_K2_s": {"300 K": 2.3, "600 K": 6.1, "900 K": 11}, "doping_at_that_power_factor_per_cm3": {"300 K": 1e+19, "600 K": 4e+19, "900 K": 8e+19}, "seebeck_coefficient_at_that_power_factor_microvolt_per_K": {"300 K": -134, "600 K": -140, "900 K": -143}, "gap_of_these_bands_eV": 1.21}, "structure": {"cell": {"a": 6.4, "b": 6.44, "c": 6.487, "alpha": 115.2, "beta": 111.86, "gamma": 101.19}, "sites": [["Ag", "1a", 0, 0, 0], ["Ag", "1a", 0.3861, 0.356, 1.0005], ["Ba", "1a", 0.7019, 0.1931, 0.512], ["Sn", "1a", 0.1956, 0.6853, 0.4907], ["Se", "1a", 0.2312, 0.7214, 0.9069], ["S", "1a", 0.1741, 0.0612, 0.5101], ["S", "1a", 0.5612, 0.6531, 0.4849], ["S", "1a", 0.8306, 0.3162, 0.105]], "relaxed_in": "r²SCAN+rVV10", "starting_structure": "a calculated one from the Open Quantum Materials Database"}, "ground_state": {"method": "r²SCAN+rVV10", "program": "dft", "energy_above_hull_meV_per_atom": 4, "magnetic_order": "none"}, "notes_on_the_results": {"notes": ["The bands are r²SCAN's, corrected by a fit to HSE06's own levels at 44 k-points. Near the edges the fit misses a point that is left out of it by about 1 meV, on average.", "The bands have a gap of 1.21 eV, against a gap of 0.68 eV in r²SCAN with spin–orbit coupling.", "Within 0.3 eV of their bottom, the conduction bands have minima at Γ (one valley).", "The undoped values hang on the gap, and the coefficient above all on the assumption that electrons and holes have the same relaxation time. At 600 and 900 K they hold only for a perfect crystal, since a real one's defects can outnumber so few carriers. At 600 K the coefficient can be tens of μV/K off, since the sums count no state over 18 kT from the Fermi level. At 300 K the gap is too wide for the sums to give them.", "A null Seebeck coefficient at one doping is where the Fermi level would lie over 0.5 eV beyond the gap, which wasn't calculated."]}, "run_times": {"this_property": ["r²SCAN single point (8 atoms, 4×4×4 k-mesh): 13 s on 4 vCPUs (AMD EPYC).", "r²SCAN single point (8 atoms, 6×6×6 k-mesh): 13 s on 16 vCPUs (AMD EPYC).", "r²SCAN single point with band energies (8 atoms, 5×5×5 k-mesh, bands at 373 k-points): 24 s on 16 vCPUs (AMD EPYC).", "r²SCAN single point with band energies, 2 runs (8 atoms, 5×5×5 k-mesh): 21 s (bands at 15 k-points) and 25 s (bands at 30 k-points) on 4 vCPUs (AMD EPYC).", "r²SCAN+SOC single point with band energies, 6 runs (8 atoms, 5×5×5 k-mesh): from 21 s (bands at 4 k-points) to 69 s (bands at 139 k-points) on 16 vCPUs (AMD EPYC), summing to 4.0 min.", "Gaussian-process model of a hybrid's correction to the bands, 3 runs: 1 s each on 4 vCPUs (AMD EPYC), summing to 3 s.", "HSE06+SOC single point with band energies, 2 runs (8 atoms, 3×3×3 k-mesh, light settings): 1.8 min (bands at 12 k-points) and 2.2 min (bands at 18 k-points) on 16 vCPUs (AMD EPYC).", "BoltzTraP2, band interpolation and Boltzmann transport (8 atoms, 4 bands, 366 irreducible k-points): 6 s on 4 vCPUs (AMD EPYC).", "BoltzTraP2, band interpolation and search for valleys (8 atoms, 4 bands, 366 irreducible k-points): 4 s on 4 vCPUs (AMD EPYC).", "Together these used 2.4 vCPU-hours."]}}